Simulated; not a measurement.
{"formula": "SbSe2", "space_group": "C2/m", "property": "Bader charges", "method": {"name": "r²SCAN+rVV10, with Bader's analysis of the density", "program": "our DFT code", "known_error": "In our tests on over 100 crystals, our DFT code's and VASP's mean charges of an element differed by 0.01 e in the median, and by about 0.3 e at most, in perchlorates, where our DFT code's match a calculation with all the electrons."}, "notes": ["Sites are numbered by element in the order of the structure's list, and are given only where an element's atoms differ by 0.05 e or more.", "A Bader charge is not an oxidation state: in a salt it's usually smaller, and in an alloy it also counts how the atoms share the space.", "Our own script averages the atoms' charges, and gives any maximum of the density on a bond between two like atoms of a non-metal or metalloid to those atoms.", "The values leave out spin–orbit coupling.", "The remaining notes are on the crystal's structure and ground state.", "Without spin–orbit coupling, a narrow gap in r²SCAN+rVV10 of a compound of Sb, Te, Hg or Tl can be too wide as well as too narrow."], "caution": "The crystal's structure or ground state is in some doubt; see the notes after the results.", "values": {"mean_charges_e": {"Sb": 1.0, "Se": -0.5}, "charges_of_unlike_sites_e": {"Se1": -0.64, "Se2": -0.66, "Se3": -0.34, "Se4": -0.36}, "mean_basin_volumes_Å3": {"Sb": 24.5, "Se": 28.9}}, "structure": {"cell": {"a": 16.319, "b": 4.06, "c": 12.188, "beta": 125.35}, "sites": [["Sb", "4i", 0.1191, 0, 0.4163], ["Sb", "4i", 0.1879, 0, 0.076], ["Se", "4i", 0.1635, 0, 0.8455], ["Se", "4i", 0.2913, 0, 0.6509], ["Se", "4i", 0.4119, 0, 0.4441], ["Se", "4i", 0.4672, 0, 0.0652]], "relaxed_in": "r²SCAN+rVV10", "starting_structure": "a calculated one from the Alexandria database"}, "ground_state": {"method": "r²SCAN+rVV10", "program": "our DFT code", "energy_above_hull_meV_per_atom": 0, "magnetic_order": "none"}, "notes_on_the_results": {"notes": ["The remaining notes are on the crystal's structure and ground state.", "Learned potentials relaxed some other structures of this formula and put them higher, and DFT didn't calculate them, so one may still be lower."]}, "run_times": {"this_property": ["Our DFT code, r²SCAN+rVV10 single point with Bader charges (12 atoms, 120 k-points): 14 s on 16 vCPUs (AMD EPYC)."]}}